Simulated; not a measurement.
{"formula": "ZnS", "space_group": "P6_3mc", "property": "the electronic and static permittivities, Born charges and optical vibrations at Γ", "method": {"name": "the dielectric response, starting from the crystal as relaxed in PBE+D3", "program": "our DFT code", "run_in": "PBE+D3", "as_run": ["Our DFT code calculated the response to a field and the vibrations at Γ by perturbation theory in PBE+D3, for the relaxed crystal. The k-mesh may be coarse for the vibrations. It wasn't refined further, since a small error in their forces would change the static permittivity by under 4%."], "by_quantity": ["birefringence: PBE+D3, of the electrons alone, at long wavelengths; in size", "refractive index: PBE+D3, of the electrons alone, at long wavelengths"], "in_general": "Perturbation theory gives the electronic permittivity and, except in most magnets, the Born charges. Where it can't take the ground state's functional, another stands in. Harmonic vibrations give the ions' part. Against measurements, r²SCAN's electronic permittivity was typically 5% off (HSE06's 2%), at worst 31% high or 66% low, and the top frequency 3%. Across 120 crystals, r²SCAN's static permittivity was typically 4% off below 20, and 21% above. Our DFT code gives the electrons' response and force constants. A repeat uses VASP. Our own scripts take slopes where runs give only forces or Berry phases, impose symmetry and sum rules, find the modes, and apply Gonze and Lee's formulas."}, "caution": "Some of these results are doubtful; see the notes after them.", "structure": {"cell": {"a": 3.795, "c": 6.233}, "sites": [["Zn", "2b", "1/3", "2/3", 0], ["S", "2b", "1/3", "2/3", 0.3739]], "relaxed_in": "PBE+D3", "starting_structure": "a measured one from the Crystallography Open Database"}, "values": {"electronic_permittivity": 5.85, "static_permittivity": 8.7, "refractive_index": 2.419, "birefringence": 0.026, "lowest_optical_vibration_at_Γ_in_cm⁻¹": 67, "highest_vibration_at_Γ_without_the_longitudinal_shift_in_cm⁻¹": 339, "highest_vibration_at_Γ_with_the_longitudinal_shift_in_cm⁻¹": 341}, "notes_on_the_results": {"notes": ["Our DFT code calculated the response to a field and the vibrations at Γ by perturbation theory in PBE+D3, for the relaxed crystal. The k-mesh may be coarse for the vibrations. It wasn't refined further, since a small error in their forces would change the static permittivity by under 4%.", "Electronic permittivity ε∞, with the ions held: 5.81 in the plane of a and b and 5.94 along c, with a mean of 5.85. Well below the gap and above the vibrations, the mean gives a refractive index of 2.419, and the birefringence is 0.026, with the higher index for a field along c.", "Born charges in e, as means over directions: Zn +1.95, S −1.95. For a shift and a field along c they are +2.02 and −2.02.", "Static permittivity, with the ions free and the cell held: 8.56 in the plane of a and b and 9.09 along c, with a mean of 8.74. Of the 2.89 that the ions add to the mean, 1.84 comes from the vibration at 280 cm⁻¹ (kinetic energy 67% S and 33% Zn) and 1.05 from that at 276 cm⁻¹ (67% S and 33% Zn). The polar vibrations' mean frequency, weighted by what each adds and taken over inverse squares, is 278 cm⁻¹.", "Optical vibrations at Γ, without the longitudinal shift, in cm⁻¹: 67 (×2), 195, 276*, 280* (×2), 287 (×2), 339. Those marked * are infrared-active. The lowest one's kinetic energy is 74% Zn and 26% S, and the highest one's 96% S. With the field that a long polar wave brings, the highest frequency in any direction is 341 cm⁻¹, and that vibration's kinetic energy is 67% S and 33% Zn."]}, "run_times": {"this_calculation": ["Our DFT code, PBE+D3 DFPT Γ-point phonons, permittivity and Born charges with their ground state (4 atoms, 245 k-points, 384-point k-mesh for the field's response in a reduced basis): 31 s on 4 vCPUs (Intel Xeon)."]}}